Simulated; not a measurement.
{"material": "amorphous Ga₀.₇P₀.₃O₁.₈ on Si", "family": "amorphous insulators on silicon, germanium and other cubic channels", "design": {"channel": "Si", "host": "Ga", "guest": "P", "share": 0.3, "nitrogen": 0}, "what": "one periodic stack of amorphous Ga₀.₇P₀.₃O₁.₈ and Si(001), with two interfaces", "formula": "Ga32O99P14Si88", "method": "A stack is periodic, with two abrupt interfaces on Si(001), and has no native oxide, interlayer, hydrogen or fixed charge. The insulator has just enough extra anions to take the electrons of the faces' cut bonds. The insulator was melted and quenched between the faces by the learned potential PET-MAD, with every mass set to 25 u, under restraints that keep the channel whole, its back bonds free of anions, the anions apart and the film unpolarised. Then r²SCAN relaxed it for up to about eight steps at one k-point, with the channel's inner planes held, and lined up the two sides by the potentials at their atoms. The insulator's edges are medians over 6 cells of the glass alone, which PET-MAD quenched and r²SCAN relaxed. They are from PBE0 with 1/ε∞ of exact exchange, in one snapshot of PET-MAD's zero-point and 300 K vibrations. The channel's edges are HSE06's at r²SCAN's lattice, with the valence edge raised as spin–orbit coupling raises r²SCAN's. The code is our DFT code, but for the channel's lattice and spin–orbit shift and the glass's ε∞, which are VASP's.", "check_against_measurements": {"summary": "This method failed its check, against internal photoemission from one group on 12 channels and photoemission from seven groups on silicon. Between channels, a change in the insulator's conduction edge over the channel's valence edge was 0.68 eV off (root mean square), where 0.5 was allowed and predicting no change gives 0.70. A change of insulator was 0.69 eV off for electrons, against 0.64, and 0.87 for holes, against 0.92. Without silica, both were about twice as far off as predicting no change. Against internal photoemission, the conduction edges of insulators other than silica lay 0.5 eV too low on silicon, on average, and 0.5 eV too high on germanium. Barriers for holes were 0.7 eV too high on average, and Al₂O₃'s and HfO₂'s on silicon 0.9 to 2.3 eV too high. Nine of the alloy channels weren't compared, SiGe among them. The channel's gap, which the barrier for electrons subtracts, is unchecked, as are the density, the permittivity and the bonds.", "properties": {}}, "caveats": ["The potential feels no long-range field, and it sets where the ions near the interface end up, and so the interface's dipole. Melting eight pairs again in r²SCAN moved their mean barriers by up to 0.7 eV, and the standard errors leave that out.", "A stack has a gap if r²SCAN gives it over 0.3 eV at its one k-point. The others are averaged in, and the mean is unsound if they are the majority.", "By our own rule, a cell is partly crystallised if its cations' strongest Bragg peak is over half a perfect crystal's. Glassy ones have 0.15 to 0.4 of it, and some lie between.", "The hybrid's gaps of these glasses can miss those of real films by about 2 eV either way. Silica's is 9.9 eV against a measured 8.9 (Afanas'ev and Stesmans, 2000)."], "this_stack": {"electron_barrier_ev": null, "hole_barrier_ev": null, "r2scan_gap_at_one_k_point_ev": 0.035}, "mean_of_all_stacks": {"electron_barrier_ev": null, "hole_barrier_ev": null, "percent_with_a_gap": 30.0}, "partly_crystallised": false, "strongest_bragg_peak_of_the_cations": 0.217, "mean_atom_of_the_channel_faces": {"bonds_to_insulator_anions": 2.0, "bonds_to_insulator_cations": 0.0, "bonds_along_the_face": 0.0, "share_with_under_four_bonds": 0.0}, "largest_force_left_ev_angstrom": 0.077, "quench_ps": 14.1, "structure_from_learned_potential": {"lattice_angstrom": [[10.88, 0.0, 0.0], [0.0, 10.88, 0.0], [0.0, 0.0, 34.673]], "sites_fractional": [["Si", 0.0517, 0.0493, 0.4], ["Si", 0.2567, 0.2534, 0.3858], ["Si", 0.9842, 0.4884, 0.3905], ["Si", 0.2815, 0.7723, 0.3943], ["Si", 0.4932, 0.978, 0.3931], ["Si", 0.7856, 0.2756, 0.3899], ["Si", 0.4544, 0.4639, 0.4007], ["Si", 0.7607, 0.7421, 0.3894], ["Si", 0.1259, 0.3805, 0.3509], ["Si", 0.3875, 0.1219, 0.3524], ["Si", 0.1307, 0.8834, 0.3583], ["Si", 0.3761, 0.6189, 0.3557], ["Si", 0.62, 0.3778, 0.3585], ["Si", 0.8914, 0.1251, 0.3551], ["Si", 0.6285, 0.8683, 0.3525], ["Si", 0.8795, 0.6226, 0.349], ["Si", 0.0022, 0.2517, 0.313], ["Si", 0.2526, 0.0002, 0.3147], ["Si", 0.0068, 0.7573, 0.3152], ["Si", 0.2518, 0.5047, 0.3135], ["Si", 0.5066, 0.2531, 0.3146], ["Si", 0.7549, 0.0015, 0.3158], ["Si", 0.4997, 0.7455, 0.3144], ["Si", 0.7444, 0.4978, 0.3145], ["Si", 0.125, 0.125, 0.2746], ["Si", 0.375, 0.375, 0.2746], ["Si", 0.125, 0.625, 0.2746], ["Si", 0.375, 0.875, 0.2746], ["Si", 0.625, 0.125, 0.2746], ["Si", 0.875, 0.375, 0.2746], ["Si", 0.625, 0.625, 0.2746], ["Si", 0.875, 0.875, 0.2746], ["Si", 0.0, 0.0, 0.2353], ["Si", 0.25, 0.25, 0.2353], ["Si", 0.0, 0.5, 0.2353], ["Si", 0.25, 0.75, 0.2353], ["Si", 0.5, 0.0, 0.2353], ["Si", 0.75, 0.25, 0.2353], ["Si", 0.5, 0.5, 0.2353], ["Si", 0.75, 0.75, 0.2353], ["Si", 0.125, 0.375, 0.1961], ["Si", 0.375, 0.125, 0.1961], ["Si", 0.125, 0.875, 0.1961], ["Si", 0.375, 0.625, 0.1961], ["Si", 0.625, 0.375, 0.1961], ["Si", 0.875, 0.125, 0.1961], ["Si", 0.625, 0.875, 0.1961], ["Si", 0.875, 0.625, 0.1961], ["Si", 0.0, 0.25, 0.1569], ["Si", 0.25, 0.0, 0.1569], ["Si", 0.0, 0.75, 0.1569], ["Si", 0.25, 0.5, 0.1569], ["Si", 0.5, 0.25, 0.1569], ["Si", 0.75, 0.0, 0.1569], ["Si", 0.5, 0.75, 0.1569], ["Si", 0.75, 0.5, 0.1569], ["Si", 0.125, 0.125, 0.1177], ["Si", 0.375, 0.375, 0.1177], ["Si", 0.125, 0.625, 0.1177], ["Si", 0.375, 0.875, 0.1177], ["Si", 0.625, 0.125, 0.1177], ["Si", 0.875, 0.375, 0.1177], ["Si", 0.625, 0.625, 0.1177], ["Si", 0.875, 0.875, 0.1177], ["Si", 0.0007, 0.9986, 0.0788], ["Si", 0.2533, 0.2492, 0.0772], ["Si", 0.992, 0.5027, 0.0771], ["Si", 0.2516, 0.7511, 0.0793], ["Si", 0.4961, 0.0027, 0.0771], ["Si", 0.7544, 0.2499, 0.0779], ["Si", 0.4964, 0.5004, 0.0787], ["Si", 0.7498, 0.7503, 0.0778], ["Si", 0.1197, 0.3722, 0.0405], ["Si", 0.3795, 0.1303, 0.0342], ["Si", 0.1284, 0.8753, 0.0404], ["Si", 0.3687, 0.6239, 0.0395], ["Si", 0.6263, 0.3791, 0.041], ["Si", 0.8777, 0.1189, 0.0383], ["Si", 0.6215, 0.8737, 0.0395], ["Si", 0.8697, 0.631, 0.0352], ["Si", 0.0297, 0.2197, 0.0014], ["Si", 0.2342, 0.0117, 0.9991], ["Si", 0.0183, 0.7452, 0.9988], ["Si", 0.2139, 0.5231, 0.0034], ["Si", 0.5374, 0.2376, 0.9977], ["Si", 0.7311, 0.0116, 0.0004], ["Si", 0.5121, 0.731, 0.0013], ["Si", 0.7166, 0.5232, 0.9986], ["O", 0.2916, 0.8652, 0.5064], ["Ga", 0.0804, 0.1581, 0.662], ["Ga", 0.4347, 0.3697, 0.7689], ["O", 0.0769, 0.1282, 0.7543], ["Ga", 0.0446, 0.6164, 0.4751], ["O", 0.6522, 0.1902, 0.4983], ["O", 0.6132, 0.6294, 0.988], ["O", 0.3097, 0.9778, 0.7434], ["O", 0.5829, 0.3561, 0.7413], ["O", 0.8799, 0.2037, 0.4916], ["O", 0.7951, 0.23, 0.9177], ["O", 0.4117, 0.9121, 0.8051], ["O", 0.1552, 0.6714, 0.7064], ["O", 0.472, 0.3991, 0.8222], ["Ga", 0.2385, 0.5521, 0.9198], ["O", 0.9866, 0.2646, 0.6866], ["P", 0.3411, 0.8301, 0.9354], ["O", 0.2355, 0.3518, 0.6316], ["P", 0.4328, 0.683, 0.5635], ["O", 0.8865, 0.3795, 0.4027], ["O", 0.8499, 0.8434, 0.4089], ["O", 0.5545, 0.6536, 0.5839], ["Ga", 0.0878, 0.3415, 0.5986], ["O", 0.8937, 0.8796, 0.8808], ["O", 0.7572, 0.389, 0.4721], ["O", 0.1409, 0.4214, 0.5581], ["O", 0.7709, 0.9581, 0.9595], ["O", 0.992, 0.8627, 0.7543], ["Ga", 0.4578, 0.8296, 0.8507], ["O", 0.9194, 0.3564, 0.6082], ["Ga", 0.8986, 0.8889, 0.4554], ["O", 0.9081, 0.0064, 0.6336], ["O", 0.4883, 0.9895, 0.5194], ["O", 0.2825, 0.9406, 0.9579], ["O", 0.8018, 0.7157, 0.814], ["O", 0.0039, 0.2972, 0.8898], ["O", 0.6258, 0.8222, 0.8499], ["Ga", 0.8392, 0.7871, 0.7675], ["P", 0.4815, 0.6426, 0.7439], ["Ga", 0.9779, 0.6673, 0.6167], ["O", 0.2116, 0.4555, 0.695], ["Ga", 0.1024, 0.7357, 0.753], ["O", 0.3981, 0.5413, 0.7609], ["P", 0.0188, 0.9215, 0.6424], ["O", 0.9759, 0.7926, 0.6534], ["O", 0.047, 0.6032, 0.7827], ["Ga", 0.7, 0.7334, 0.5978], ["O", 0.631, 0.121, 0.9949], ["O", 0.6767, 0.3354, 0.6148], ["O", 0.2615, 0.4665, 0.9636], ["O", 0.3875, 0.8795, 0.8964], ["O", 0.4139, 0.7733, 0.7427], ["Ga", 0.7288, 0.2947, 0.7659], ["Ga", 0.8531, 0.0624, 0.5196], ["P", 0.7523, 0.2424, 0.4746], ["O", 0.8469, 0.4067, 0.7524], ["O", 0.417, 0.3645, 0.6792], ["O", 0.9702, 0.7706, 0.4879], ["O", 0.0902, 0.5146, 0.8957], ["O", 0.4857, 0.5238, 0.4424], ["O", 0.5989, 0.3577, 0.8808], ["Ga", 0.3358, 0.7166, 0.4818], ["Ga", 0.9774, 0.2828, 0.7389], ["O", 0.9269, 0.5207, 0.502], ["O", 0.5993, 0.6625, 0.7664], ["O", 0.7686, 0.9475, 0.4887], ["P", 0.9845, 0.4427, 0.8782], ["Ga", 0.781, 0.9694, 0.5996], ["O", 0.9776, 0.0884, 0.9203], ["O", 0.1325, 0.1172, 0.9877], ["O", 0.4546, 0.7908, 0.9601], ["O", 0.2517, 0.7172, 0.4366], ["P", 0.1096, 0.5575, 0.6846], ["O", 0.0399, 0.5579, 0.4273], ["O", 0.3814, 0.8819, 0.402], ["O", 0.4181, 0.8304, 0.5664], ["O", 0.3508, 0.353, 0.4082], ["O", 0.5548, 0.0222, 0.4331], ["O", 0.2388, 0.2186, 0.6902], ["O", 0.9896, 0.822, 0.9606], ["P", 0.2801, 0.3465, 0.6724], ["P", 0.096, 0.4796, 0.7982], ["P", 0.9331, 0.2194, 0.9218], ["O", 0.5353, 0.2964, 0.9554], ["O", 0.8146, 0.6117, 0.6159], ["Ga", 0.1285, 0.0355, 0.5729], ["O", 0.0062, 0.0099, 0.4427], ["O", 0.4326, 0.6403, 0.5217], ["O", 0.847, 0.1737, 0.7562], ["P", 0.3718, 0.9316, 0.5356], ["O", 0.0034, 0.9849, 0.5377], ["O", 0.8176, 0.6982, 0.7252], ["O", 0.6601, 0.879, 0.6201], ["O", 0.228, 0.7967, 0.7829], ["O", 0.3419, 0.2384, 0.7692], ["Ga", 0.3666, 0.5325, 0.8405], ["O", 0.1587, 0.1566, 0.4076], ["O", 0.2506, 0.7264, 0.9307], ["O", 0.7911, 0.1103, 0.5679], ["O", 0.7025, 0.5866, 0.5024], ["O", 0.976, 0.2802, 0.9606], ["Ga", 0.83, 0.5382, 0.7202], ["O", 0.6691, 0.281, 0.8155], ["Ga", 0.5636, 0.4429, 0.6942], ["O", 0.0472, 0.6868, 0.5686], ["O", 0.0081, 0.4356, 0.8322], ["O", 0.3656, 0.5182, 0.8905], ["Ga", 0.5875, 0.9392, 0.477], ["O", 0.6731, 0.5069, 0.8301], ["P", 0.7942, 0.4808, 0.5062], ["O", 0.7057, 0.6486, 0.4207], ["Ga", 0.6358, 0.6684, 0.8199], ["O", 0.8273, 0.8254, 0.5693], ["Ga", 0.2424, 0.1385, 0.7443], ["O", 0.1035, 0.5731, 0.6406], ["O", 0.5098, 0.606, 0.7021], ["Ga", 0.7806, 0.2791, 0.5785], ["O", 0.521, 0.7802, 0.4701], ["O", 0.8582, 0.4787, 0.8864], ["Ga", 0.9407, 0.0295, 0.7669], ["Ga", 0.7877, 0.4463, 0.6318], ["O", 0.1901, 0.623, 0.5027], ["O", 0.2921, 0.0249, 0.5578], ["Ga", 0.904, 0.9283, 0.9294], ["O", 0.2245, 0.4937, 0.8149], ["Ga", 0.9693, 0.8105, 0.5398], ["O", 0.456, 0.6717, 0.8309], ["O", 0.103, 0.9066, 0.6068], ["O", 0.3194, 0.6292, 0.5836], ["O", 0.8154, 0.9466, 0.7937], ["O", 0.7754, 0.4085, 0.5432], ["P", 0.3401, 0.8697, 0.7697], ["Ga", 0.6724, 0.3471, 0.9286], ["O", 0.0932, 0.3785, 0.7681], ["O", 0.7444, 0.2083, 0.4313], ["Ga", 0.7919, 0.866, 0.8424], ["O", 0.7253, 0.4715, 0.6815], ["O", 0.1117, 0.6282, 0.9918], ["O", 0.1008, 0.1681, 0.6066], ["O", 0.753, 0.4546, 0.9595], ["P", 0.6099, 0.3863, 0.8387], ["Ga", 0.6008, 0.6334, 0.4606], ["O", 0.0898, 0.9911, 0.6744], ["O", 0.9865, 0.5128, 0.6984], ["Ga", 0.1813, 0.5786, 0.5539]]}, "structure_after_r2scan": {"lattice_angstrom": [[10.88, 0.0, 0.0], [0.0, 10.88, 0.0], [0.0, 0.0, 34.673]], "sites_fractional": [["Si", 0.0493, 0.0499, 0.399], ["Si", 0.2546, 0.2528, 0.385], ["Si", 0.9824, 0.4883, 0.3897], ["Si", 0.2794, 0.7724, 0.3935], ["Si", 0.4903, 0.9773, 0.3923], ["Si", 0.7839, 0.2772, 0.3889], ["Si", 0.4515, 0.4639, 0.3995], ["Si", 0.7581, 0.7418, 0.3887], ["Si", 0.1243, 0.3805, 0.3506], ["Si", 0.3858, 0.1216, 0.352], ["Si", 0.1286, 0.8838, 0.3583], ["Si", 0.3739, 0.6187, 0.3555], ["Si", 0.6176, 0.3777, 0.3585], ["Si", 0.8893, 0.1253, 0.3551], ["Si", 0.6264, 0.8686, 0.3524], ["Si", 0.8786, 0.6231, 0.3486], ["Si", 0.0012, 0.2513, 0.313], ["Si", 0.2517, 0.9993, 0.3147], ["Si", 0.0064, 0.7574, 0.3149], ["Si", 0.2507, 0.5039, 0.3132], ["Si", 0.5054, 0.2526, 0.3144], ["Si", 0.7541, 0.0008, 0.3156], ["Si", 0.4987, 0.7449, 0.3144], ["Si", 0.7437, 0.4972, 0.3145], ["Si", 0.125, 0.125, 0.2746], ["Si", 0.375, 0.375, 0.2746], ["Si", 0.125, 0.625, 0.2746], ["Si", 0.375, 0.875, 0.2746], ["Si", 0.625, 0.125, 0.2746], ["Si", 0.875, 0.375, 0.2746], ["Si", 0.625, 0.625, 0.2746], ["Si", 0.875, 0.875, 0.2746], ["Si", 0.0, 0.0, 0.2353], ["Si", 0.25, 0.25, 0.2353], ["Si", 0.0, 0.5, 0.2353], ["Si", 0.25, 0.75, 0.2353], ["Si", 0.5, 0.0, 0.2353], ["Si", 0.75, 0.25, 0.2353], ["Si", 0.5, 0.5, 0.2353], ["Si", 0.75, 0.75, 0.2353], ["Si", 0.125, 0.375, 0.1961], ["Si", 0.375, 0.125, 0.1961], ["Si", 0.125, 0.875, 0.1961], ["Si", 0.375, 0.625, 0.1961], ["Si", 0.625, 0.375, 0.1961], ["Si", 0.875, 0.125, 0.1961], ["Si", 0.625, 0.875, 0.1961], ["Si", 0.875, 0.625, 0.1961], ["Si", 0.0, 0.25, 0.1569], ["Si", 0.25, 0.0, 0.1569], ["Si", 0.0, 0.75, 0.1569], ["Si", 0.25, 0.5, 0.1569], ["Si", 0.5, 0.25, 0.1569], ["Si", 0.75, 0.0, 0.1569], ["Si", 0.5, 0.75, 0.1569], ["Si", 0.75, 0.5, 0.1569], ["Si", 0.125, 0.125, 0.1177], ["Si", 0.375, 0.375, 0.1177], ["Si", 0.125, 0.625, 0.1177], ["Si", 0.375, 0.875, 0.1177], ["Si", 0.625, 0.125, 0.1177], ["Si", 0.875, 0.375, 0.1177], ["Si", 0.625, 0.625, 0.1177], ["Si", 0.875, 0.875, 0.1177], ["Si", 0.0004, 0.9982, 0.0788], ["Si", 0.253, 0.2487, 0.0776], ["Si", 0.9907, 0.5034, 0.0774], ["Si", 0.2505, 0.7517, 0.0792], ["Si", 0.4961, 0.0024, 0.0774], ["Si", 0.7532, 0.2506, 0.0781], ["Si", 0.496, 0.5004, 0.0788], ["Si", 0.7493, 0.7503, 0.0777], ["Si", 0.1179, 0.3711, 0.0414], ["Si", 0.3779, 0.1284, 0.0346], ["Si", 0.1254, 0.8733, 0.0398], ["Si", 0.3663, 0.6229, 0.0394], ["Si", 0.6243, 0.3779, 0.0408], ["Si", 0.8751, 0.1179, 0.0387], ["Si", 0.6201, 0.8738, 0.0394], ["Si", 0.8678, 0.6298, 0.0347], ["Si", 0.028, 0.2182, 0.0028], ["Si", 0.2311, 0.012, 0.9999], ["Si", 0.0163, 0.7423, 0.9982], ["Si", 0.211, 0.5205, 0.0041], ["Si", 0.5339, 0.2348, 0.9988], ["Si", 0.7289, 0.0116, 0.0004], ["Si", 0.5105, 0.7301, 0.0021], ["Si", 0.7134, 0.5232, 0.9987], ["O", 0.2849, 0.8659, 0.5053], ["Ga", 0.0714, 0.1571, 0.6617], ["Ga", 0.426, 0.366, 0.7708], ["O", 0.068, 0.1203, 0.7558], ["Ga", 0.0383, 0.6195, 0.4741], ["O", 0.656, 0.1875, 0.4983], ["O", 0.6099, 0.6291, 0.9872], ["O", 0.3022, 0.971, 0.7451], ["O", 0.5739, 0.3496, 0.7425], ["O", 0.8805, 0.2038, 0.4907], ["O", 0.7904, 0.2321, 0.9185], ["O", 0.4076, 0.9038, 0.8062], ["O", 0.1434, 0.6666, 0.7079], ["O", 0.4638, 0.3928, 0.8238], ["Ga", 0.2341, 0.553, 0.9223], ["O", 0.9751, 0.2575, 0.6878], ["P", 0.3378, 0.8304, 0.9369], ["O", 0.2278, 0.3504, 0.6322], ["P", 0.4234, 0.6862, 0.5633], ["O", 0.8836, 0.3811, 0.4025], ["O", 0.846, 0.8437, 0.4086], ["O", 0.544, 0.657, 0.5841], ["Ga", 0.0798, 0.3424, 0.5993], ["O", 0.8892, 0.8912, 0.8801], ["O", 0.754, 0.3893, 0.4722], ["O", 0.1305, 0.4253, 0.5592], ["O", 0.7694, 0.9563, 0.9595], ["O", 0.9859, 0.8547, 0.7568], ["Ga", 0.4521, 0.8222, 0.8526], ["O", 0.9111, 0.3563, 0.6092], ["Ga", 0.8943, 0.8922, 0.4546], ["O", 0.9018, 0.0044, 0.6324], ["O", 0.4803, 0.9913, 0.5182], ["O", 0.2792, 0.9422, 0.9581], ["O", 0.7959, 0.7089, 0.8156], ["O", 0.9992, 0.2987, 0.8917], ["O", 0.6195, 0.8143, 0.8505], ["Ga", 0.8313, 0.7803, 0.7692], ["P", 0.4765, 0.6378, 0.7449], ["Ga", 0.9696, 0.6658, 0.6168], ["O", 0.2025, 0.4526, 0.6955], ["Ga", 0.0955, 0.7282, 0.7555], ["O", 0.3922, 0.5371, 0.7617], ["P", 0.013, 0.9213, 0.6417], ["O", 0.9714, 0.7923, 0.6528], ["O", 0.0443, 0.5936, 0.7844], ["Ga", 0.6913, 0.7339, 0.5984], ["O", 0.6318, 0.1225, 0.9923], ["O", 0.6675, 0.3392, 0.6147], ["O", 0.2567, 0.4605, 0.9642], ["O", 0.3831, 0.8776, 0.8972], ["O", 0.4091, 0.7687, 0.7434], ["Ga", 0.719, 0.2855, 0.7672], ["Ga", 0.841, 0.0654, 0.5192], ["P", 0.7533, 0.2429, 0.4738], ["O", 0.837, 0.3973, 0.7533], ["O", 0.4075, 0.3609, 0.6799], ["O", 0.9638, 0.7728, 0.4876], ["O", 0.0922, 0.514, 0.8937], ["O", 0.4814, 0.5242, 0.4416], ["O", 0.5951, 0.3554, 0.8819], ["Ga", 0.3302, 0.7176, 0.4808], ["Ga", 0.9671, 0.2743, 0.74], ["O", 0.9207, 0.5237, 0.5019], ["O", 0.5939, 0.6575, 0.7676], ["O", 0.7622, 0.947, 0.4882], ["P", 0.9825, 0.4419, 0.8791], ["Ga", 0.7718, 0.9706, 0.5992], ["O", 0.9727, 0.0899, 0.9211], ["O", 0.13, 0.1172, 0.9872], ["O", 0.4519, 0.7914, 0.9608], ["O", 0.2463, 0.7172, 0.4359], ["P", 0.0993, 0.5536, 0.6858], ["O", 0.0362, 0.559, 0.4268], ["O", 0.3799, 0.8806, 0.4023], ["O", 0.4101, 0.8335, 0.5655], ["O", 0.3483, 0.3527, 0.4073], ["O", 0.5517, 0.0229, 0.4325], ["O", 0.228, 0.2159, 0.6906], ["O", 0.9889, 0.8148, 0.9585], ["P", 0.2709, 0.343, 0.6731], ["P", 0.0916, 0.4684, 0.799], ["P", 0.9277, 0.2203, 0.9239], ["O", 0.5249, 0.2959, 0.9563], ["O", 0.8058, 0.6125, 0.617], ["Ga", 0.1195, 0.0377, 0.5719], ["O", 0.0036, 0.0108, 0.4419], ["O", 0.4241, 0.6427, 0.5216], ["O", 0.8374, 0.1646, 0.7573], ["P", 0.3638, 0.9337, 0.5343], ["O", 0.9914, 0.9862, 0.5383], ["O", 0.814, 0.6913, 0.7268], ["O", 0.6538, 0.8794, 0.6209], ["O", 0.2238, 0.788, 0.7841], ["O", 0.335, 0.2341, 0.7681], ["Ga", 0.3579, 0.5272, 0.8422], ["O", 0.1566, 0.157, 0.4069], ["O", 0.2472, 0.7268, 0.9318], ["O", 0.7814, 0.1127, 0.568], ["O", 0.6955, 0.5862, 0.5018], ["O", 0.9708, 0.2807, 0.9623], ["Ga", 0.8218, 0.5307, 0.7219], ["O", 0.6584, 0.2721, 0.8166], ["Ga", 0.5557, 0.4364, 0.6955], ["O", 0.0372, 0.6883, 0.5688], ["O", 0.0062, 0.4243, 0.8328], ["O", 0.3607, 0.5222, 0.8919], ["Ga", 0.582, 0.939, 0.4761], ["O", 0.6667, 0.4977, 0.8285], ["P", 0.7887, 0.4824, 0.5061], ["O", 0.7041, 0.6477, 0.4203], ["Ga", 0.6293, 0.6608, 0.8216], ["O", 0.816, 0.8254, 0.5689], ["Ga", 0.2331, 0.1315, 0.7458], ["O", 0.0931, 0.5711, 0.6419], ["O", 0.5045, 0.601, 0.7033], ["Ga", 0.772, 0.2816, 0.5787], ["O", 0.5171, 0.7801, 0.4699], ["O", 0.8577, 0.4847, 0.8857], ["Ga", 0.9317, 0.0219, 0.7689], ["Ga", 0.7798, 0.4466, 0.633], ["O", 0.1819, 0.6258, 0.5026], ["O", 0.283, 0.0264, 0.5562], ["Ga", 0.9031, 0.9273, 0.9302], ["O", 0.2232, 0.4776, 0.8137], ["Ga", 0.9583, 0.8112, 0.5394], ["O", 0.4495, 0.6653, 0.8314], ["O", 0.0988, 0.9088, 0.6065], ["O", 0.3094, 0.6334, 0.5832], ["O", 0.8047, 0.9386, 0.7942], ["O", 0.7713, 0.4106, 0.5433], ["P", 0.3348, 0.863, 0.7711], ["Ga", 0.6643, 0.3437, 0.9313], ["O", 0.0845, 0.3704, 0.7679], ["O", 0.7425, 0.2103, 0.4308], ["Ga", 0.7842, 0.8593, 0.8441], ["O", 0.7173, 0.4671, 0.6828], ["O", 0.1089, 0.6244, 0.9904], ["O", 0.092, 0.1688, 0.6065], ["O", 0.7484, 0.4564, 0.9588], ["P", 0.6028, 0.3796, 0.8398], ["Ga", 0.5962, 0.6339, 0.4591], ["O", 0.0813, 0.9904, 0.6741], ["O", 0.9771, 0.5055, 0.6992], ["Ga", 0.1719, 0.5816, 0.5535]]}, "definitions": "The barrier for holes is the channel's valence edge less the insulator's, and that for electrons is the insulator's conduction edge less the channel's. By our own rule, the glass's valence edge passes over one filled level for every 20 anions, which in oxides usually puts it 0.2 to 0.7 eV under the highest, and with nitrogen can put it further. Its conduction edge passes over up to as many empty levels that are spread over fewer than ten atoms.", "notes_on_the_results": {"why_null": "Most of this design's stacks have no gap, so charge can cross their interfaces and pin the line-up. The mean barriers are left null, as are those of each stack with no gap."}, "run_times": ["r²SCAN and HSE06 on the channel's crystal in our DFT code (8 atoms): 26 s on 16 vCPUs (Intel Xeon).", "melt, quench and vibrations of the glass with PET-MAD, 6 runs (112 atoms): 981 to 3,037 s each on 4 vCPUs (AMD EPYC, Intel Xeon).", "r²SCAN relaxation of the glass in our DFT code, 6 runs (112 atoms): 212 to 988 s each on 16 vCPUs (AMD EPYC, Intel Xeon).", "levels of the glass in our DFT code, once with HSE06 and twice with dielectric-dependent PBE0, 6 runs (112 atoms): 324 to 990 s each on 16 vCPUs (AMD EPYC, Intel Xeon).", "melt and quench of the insulator on the channel with PET-MAD, 10 runs (233 atoms): 658 to 1,664 s each on 16 vCPUs (AMD EPYC, Intel Xeon).", "r²SCAN relaxation of the stack in our DFT code, 10 runs (233 atoms): 128 to 502 s each on 16 vCPUs (AMD EPYC, Intel Xeon)."]}